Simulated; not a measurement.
{"formula": "CeUSbN2", "space_group": "I4mm", "property": "relaxed structure and formation energy", "method": {"name": "r²SCAN", "program": "dft", "known_error": "On compounds of Pa to Cm in our tests, with or without rVV10, it missed over 50 measured formation enthalpies by 0.07 to 0.08 eV per atom and 147 volumes by 2.2% on average. Its competing phases and elements may have used any of our builds. Put on one zero, their energies agreed within 0.13 meV per atom in nine of ten, but about one magnetic run in fifty ended in another state."}, "notes": ["A learned potential took the relaxation's first steps, and DFT finished it. No distortion of lower symmetry was looked for, except any that an order of spins or orbitals brings, so the crystal may be unstable against one.", "The values with spin–orbit coupling rest on a further run, with no atom moved and the spins started along c. All the others leave it out. With Pa to Cm we haven't tested the coupling's effect on the formation energy against measurement, and it can differ much between functionals and between programs.", "The hull is built from a list of measured and predicted phases of these elements, in the same method. Most of those were relaxed by a learned potential and then loosely by DFT, which in a few left the potential's cell as it was.", "In our tests the cohesive energies of Th to Cm missed by up to 1 eV per atom.", "Our list of phases has no other structure of this formula, so none was compared.", "r²SCAN leaves the 4f electron of trivalent Ce at the Fermi level, which can make an insulator a metal. A partly filled 4f shell has several states in r²SCAN, and a calculation can end in one that is up to 0.1 eV per atom above the lowest.", "A partly filled 5f shell has several states in r²SCAN, and a calculation can end in one that is up to 0.1 eV per atom above the lowest, with another gap and another ranking of the magnetic orders. In our tests, r²SCAN's volumes for metals with moments on uranium ran from 4% too small to 7% too large. In our tests against measurement, r²SCAN bound U₂N₃ too strongly, by 0.12 to 0.15 eV per atom, though it had UN's formation energy right.", "The moments on uranium are the spins alone, without the orbital moment, which opposes the spin and is usually as large or larger. The real moments on uranium, and their order, may be quite different, and in many such metals they vanish.", "Uranium has no stable isotope, so this crystal is radioactive.", "Its two gaps alone don't show whether spin–orbit coupling has inverted the bands.", "r²SCAN can give a metal moments that are too large, or that the real one lacks, and can choose the wrong order."], "caution": "Some of these results are doubtful; see the notes after them.", "structure": {"cell": {"a": 3.907, "c": 12.713}, "sites": [["Ce", "2a", 0, 0, 0], ["U", "2a", 0, 0, 0.3192], ["Sb", "2a", 0, 0, 0.6597], ["N", "4b", 0, 0.5, 0.3993]], "relaxed_in": "r²SCAN", "before_relaxation": {"source": "a calculated one from the Alexandria database", "space_group": "I4mm", "cell": {"a": 3.906, "c": 12.586}, "sites": [["Ce", "2a", 0, 0, 0], ["U", "2a", 0, 0, 0.3168], ["Sb", "2a", 0, 0, 0.6614], ["N", "4b", 0, 0.5, 0.3965]]}}, "values": {"formation_energy_eV_per_atom": -1.553, "energy_above_hull_meV_per_atom": 0, "cohesive_energy_eV_per_atom": 5.86, "band_gap_eV": 0.0, "states_at_fermi_level_per_eV_per_atom": 0.06, "unenhanced_sommerfeld_coefficient_mJ_per_K2_per_mol_of_atoms": 0.13, "density_g_per_cm3": 9.04, "volume_Å3_per_atom": 19.4, "magnetic_order": "antiferromagnetic", "kind_of_order_is_decided_in_this_method": true, "net_moment_μB_per_formula_unit": 0.0, "formation_energy_with_spin_orbit_eV_per_atom": -1.588, "band_gap_with_spin_orbit_eV": 0.1, "dimensions_of_bonding": 3, "is_polar": true, "nearest_neighbours_Å": {"U–N": 2.2, "Ce–N": 2.34, "U–Sb": 3.43}, "neighbours": {"Ce": "4 N at 2.34 Å, 4 Sb at 3.43 Å, 4 U at 3.59 Å and 4 Ce at 3.91 Å", "U": "4 N at 2.20 Å, 4 Sb at 3.43 Å and 4 Ce at 3.59 Å", "Sb": "4 U at 3.43 Å and 4 Ce at 3.43 Å", "N": "2 U at 2.20 Å and 2 Ce at 2.34 Å"}, "shortest_distances_of_other_pairs_Å": {"U–U": 3.91, "Sb–Sb": 3.91}, "lowest_mixture_of_other_formulas": [{"formula": "U4N7", "space_group": "I4cm", "share_of_atoms": 0.55, "formation_energy_eV_per_atom": -1.659, "structure_is_from": "the Materials Project"}, {"formula": "CeSb", "space_group": "Fm-3m", "share_of_atoms": 0.3, "formation_energy_eV_per_atom": -1.414, "structure_is_from": "the Materials Project"}, {"formula": "CeSbN", "space_group": "P4/nmm", "share_of_atoms": 0.15, "formation_energy_eV_per_atom": -1.265, "structure_is_from": "Alexandria"}], "energy_above_that_mixture_meV_per_atom": -27}, "notes_on_the_results": {"notes": ["The states at the Fermi level are averaged over about 0.1 eV. Its bands overlap so little that this average may be what gives it most of them, so they and the Sommerfeld coefficient are only rough.", "Through its 4 N, Ce shares edges with 4 U, and corners with 4 Ce (Ce–N–Ce 114°). Through its 4 N, U shares edges with 4 Ce, and corners with 4 U (U–N–U 125°). That count leaves out Sb.", "The formation energy is relative to fcc Ce, α-U, rhombohedral Sb and N₂ molecules.", "The relaxed crystal is itself among the listed phases, one from Alexandria.", "Any gap is under 0.05 eV, as the valence and conduction bands touch or nearly do. DFT can miss strong correlation in the 5f bands of uranium, so the real states at the Fermi level may be quite different.", "Its bands, in r²SCAN, touch or overlap only slightly, and that functional can close a real gap."]}, "run_times": {"relaxation_and_ground_state": ["The learned potential PET-OMat, first guess at the structure, which DFT may not use (5 atoms): 12 s on 4 vCPUs (Intel Xeon).", "r²SCAN single point, 7 runs: from 5 s (5 atoms, 512 k-points, light settings) to 46 s (10 atoms, 256 k-points, spin-polarised, light settings) on 4 vCPUs (AMD EPYC), summing to 2.4 min.", "r²SCAN single point, 2 runs (10 atoms, spin-polarised): 19 s (288 k-points, light settings) and 29 s (486 k-points) on 16 vCPUs.", "r²SCAN relaxation (5 atoms, 400 k-points, spin-polarised, 7 steps): 3.1 min on 4 vCPUs (AMD EPYC).", "r²SCAN relaxation (10 atoms, 196 k-points, spin-polarised, 6 steps): 62 s on 16 vCPUs (AMD EPYC).", "r²SCAN single point with band energies, 4 runs (10 atoms, 486 k-points, spin-polarised): from 15 s (bands at 16 k-points) to 44 s (bands at 374 k-points) on 16 vCPUs (AMD EPYC), summing to 1.7 min.", "r²SCAN single point with density of states (10 atoms, 128 k-points, 1,024-point k-mesh for the density of states, spin-polarised): 17 s on 16 vCPUs (AMD EPYC).", "r²SCAN+SOC single point with density of states (10 atoms, 128 k-points, 1,024-point k-mesh for the density of states): 2.5 min on 16 vCPUs (AMD EPYC).", "r²SCAN+SOC single point with band energies, 2 runs (10 atoms, 128 k-points): 18 s (with a search for the band edges over many further k-points) and 20 s (bands at 14 k-points) on 16 vCPUs (AMD EPYC).", "Together these used 2.2 vCPU-hours."]}}